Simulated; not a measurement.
{"formula": "Sb2S6O21", "space_group": "P-1", "property": "point defect", "of": {"defect": "interstitial O"}, "method": {"name": "r²SCAN+rVV10 supercell at one k-point, searched from several starting structures in PBEsol, corrected for its size, and set against HSE06's band edges", "program": "VASP 6.6.1, with our DFT code for the band edges and the permittivity, and pydefect 0.10.1 for the correction", "known_error": "This sort of defect wasn't checked systematically, but donors' levels deeper than 0.1 eV were 0.4 eV from measured ones on average, and anion vacancies' 0.6 eV; formation energies were 0.5 eV off for Schottky and Frenkel pairs, nearly all in halides, and a like calculation of neutral oxygen vacancies was 0.8 eV off."}, "notes": ["Charges from +2 to −2 were calculated, in a supercell of 116 atoms whose images lie 11.1 Å apart. There, at one mean-value k-point, away from Γ, VASP relaxed 16 defect structures with PBEsol, and then, with r²SCAN+rVV10, the best at each charge that the defect held. A relaxation stops, often at its first step in the second functional, once it is predicted to gain under 4 meV more in the first or 8 meV in the second, and that gain is counted. One that runs out of steps may have up to 50 meV left. The size correction (after Kumagai and Oba) uses a static permittivity of 7 to 22 by axis.", "Only its likeliest places were calculated, so a lower one may have been missed. Only the nearest neighbours are listed, so longer bonds may be left out.", "The remaining notes are on the crystal's structure and ground state.", "The gap in r²SCAN+rVV10 is typically 20 to 30% too narrow, by our tests.", "With spin–orbit coupling a gap in r²SCAN+rVV10 is usually too narrow, so it needn't be nearer the real one than the gap without."], "caution": "Some of these results are doubtful; see the notes after them.", "structure": {"cell": {"a": 6.625, "b": 9.602, "c": 12.172, "alpha": 87.78, "beta": 83.79, "gamma": 83.77}, "sites": [["Sb", "2i", 0.211, 0.4079, 0.2856], ["Sb", "2i", 0.2356, 0.0819, 0.7436], ["S", "2i", 0.0878, 0.3231, 0.9243], ["S", "2i", 0.1097, 0.7005, 0.4563], ["S", "2i", 0.2863, 0.0247, 0.2078], ["S", "2i", 0.3464, 0.4357, 0.7556], ["S", "2i", 0.4301, 0.8091, 0.9096], ["S", "2i", 0.4722, 0.7721, 0.5469], ["O", "2i", 0.0026, 0.2937, 0.4357], ["O", "2i", 0.0548, 0.3405, 0.0404], ["O", "2i", 0.0667, 0.6255, 0.1454], ["O", "2i", 0.0818, 0.8239, 0.3876], ["O", "2i", 0.0891, 0.5694, 0.4009], ["O", "2i", 0.1129, 0.9655, 0.176], ["O", "2i", 0.1753, 0.1752, 0.8983], ["O", "2i", 0.2331, 0.5619, 0.7216], ["O", "2i", 0.2485, 0.1334, 0.2879], ["O", "2i", 0.272, 0.8993, 0.8556], ["O", "2i", 0.287, 0.4109, 0.8865], ["O", "2i", 0.299, 0.311, 0.7024], ["O", "2i", 0.3269, 0.8427, 0.6272], ["O", "2i", 0.3511, 0.6753, 0.4738], ["O", "2i", 0.3797, 0.7828, 0.0238], ["O", "2i", 0.3799, 0.092, 0.0929], ["O", "2i", 0.4093, 0.1442, 0.5287], ["O", "2i", 0.4009, 0.3499, 0.4057], ["O", "2i", 0.4305, 0.562, 0.2495], ["O", "2i", 0.448, 0.9139, 0.2375], ["O", "2i", 0.4889, 0.311, 0.1562]], "relaxed_in": "r²SCAN+rVV10", "starting_structure": "a measured one from the Crystallography Open Database"}, "values": {"stable_charges": null, "transition_levels": null, "formation_energy_with_fermi_level_at_valence_band_top_eV": null, "formation_energy_with_fermi_level_in_mid_gap_eV": null}, "ground_state": {"method": "r²SCAN+rVV10", "program": "our DFT code", "energy_above_hull_meV_per_atom": 0, "magnetic_order": "none"}, "notes_on_the_results": {"notes": ["The band edges are HSE06's, by our DFT code, 6.0 eV apart. Aligned by the mean electrostatic potential, HSE06's valence-band top lies 0.66 eV below r²SCAN+rVV10's, and its conduction-band bottom 0.37 eV above r²SCAN+rVV10's, whose gap is 4.95 eV with the supercell's settings. These values leave out spin–orbit coupling, which narrows the ground state's gap by 0.16 eV. Unless it is said below, a deep level stays put while those edges move, so its depth changes by that edge's shift.", "The defect's levels aren't settled, since at a charge of +1, −1 and −2 a run didn't finish or didn't settle.", "The study goes on without counting those runs of the defect, so none of the numbers below is settled. As the Fermi level rises through the gap, the defect's charge goes from +2 to −1, then −2. (+2/−1) isn't settled: at a charge of 0, a further hole may well be held like the one before it, but this method can't show by how much. The charge of +2 may not be stable at all, since the state at a charge of 0 may lie lower. (−1/−2) lies 2.65 eV above the valence-band top and 3.32 eV below the conduction-band bottom: its hole traps itself on a pair of O that were 2.44 Å apart. That comes from the closed shell's own orbital, counted from the band edge, which avoids the self-interaction that spreads such a carrier. This level moves with that edge, so HSE06's shift is no part of its depth.", "At a charge of −2, it has 1 S at 1.42 Å, and one O atom has moved 0.9 Å away from it. At a charge of +2, it has 1 O at 1.47 Å. At a charge of −1 the defect has the trapped hole. It is shared by two O, which close from 2.44 to 2.19 Å and hold 51% and 42% of its orbital. Another bond of 2.01 Å, between one O and one Sb, lengthens by 0.21 Å.", "Formation energy, not settled: 0.26 eV with the Fermi level in mid-gap (1.15 eV at the valence-band top and −5.72 eV at the conduction-band bottom), under the conditions of growth that favour the defect most, with a chemical potential, counted from the element at 0 K, of −1.10 eV for O, in equilibrium with O₂ gas at 1000 K and 1 bar. Under the conditions that favour it least, it costs 0.47 eV more. Where the energy is below zero, the defect would form until it had moved the Fermi level.", "At a charge of −1 the defect can capture an electron from the conduction-band bottom, which frees 3.32 eV. Its luminescence isn't settled, since its levels aren't, so these numbers are only for information. The atoms then move, by 6.2 amu^½ Å in mass-weighted distance, and give 1.95 eV to phonons, so the emission peaks at 1.37 eV. Of that relaxation, 0.48 eV is the correction for the cell's size, mostly for the ions' polarisation beyond it. The motion and its forces are only those within the cell. By the forces that set off that motion, the phonons' mean energy is 81 meV, and so the Huang–Rhys factor is 24. That makes the band 0.94 eV wide at half its height in the cold, and 0.98 eV at 300 K. The two states' parabolas cross 0.24 eV up, which is the classical barrier to capture without light. Any error in HSE06's gap passes into these energies.", "At a charge of +1, −1 and −2 at least one starting structure didn't settle, or rearranged the whole cell, and is left out.", "These further numbers aren't settled. By r²SCAN+rVV10's own states, at +2, +1, 0, −1 and −2, without the trapped one, the metastable (0/−1) lies 0.69 eV above the valence-band top, and (+1/−1) lies 1.19 eV above the valence-band top.", "The remaining notes are on the crystal's structure and ground state.", "The ground state's band edges weren't searched for again with spin–orbit coupling, so its gap with that may be too wide."]}, "run_times": {"this_property": ["Our DFT code, r²SCAN single point, 2 runs (58 atoms): 12 s (12 k-points) and 37 s (60 k-points) on 16 vCPUs (AMD EPYC).", "Our DFT code, r²SCAN single point with band energies, 3 runs (58 atoms): from 29 s (30 k-points, bands at 4 k-points) to 54 s (12 k-points, bands at 87 k-points) on 16 vCPUs (AMD EPYC), summing to 2.1 min.", "Our DFT code, HSE06 single point with band energies (58 atoms, 8 k-points, bands at 4 k-points): 6.4 min on 32 vCPUs (AMD EPYC).", "Our DFT code, r²SCAN DFPT Γ-point phonons, permittivity and Born charges with their ground state (58 atoms, 12 k-points, further k-points of its own for the field's response): 4.3 min on 16 vCPUs (AMD EPYC).", "pydefect, finite-size charge corrections, 21 runs: 2 to 5 s each on 4 vCPUs (AMD EPYC), summing to 71 s.", "Its runs, timed or not, include those on the perfect crystal, and any on an element, but not those behind its hull of competing phases."]}}